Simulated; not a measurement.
{"formula": "InZr3F15", "space_group": "R-3c", "property": "Bader charges", "method": {"name": "r²SCAN, with Bader's analysis of the density", "program": "our DFT code", "known_error": "In our tests on over 100 crystals, our DFT code's and VASP's mean charges of an element differed by 0.01 e in the median, and by about 0.3 e at most, in perchlorates, where our DFT code's match a calculation with all the electrons."}, "notes": ["A Bader charge is not an oxidation state: in a salt it's usually smaller, and in an alloy it also counts how the atoms share the space.", "Our own script averages the atoms' charges, and gives any maximum of the density on a bond between two like atoms of a non-metal or metalloid to those atoms.", "The remaining notes are on the crystal's structure and ground state.", "The gap of a halide in r²SCAN is typically 25 to 35% too narrow, by our tests."], "structure": {"cell": {"a": 12.125, "c": 11.135}, "sites": [["In", "6a", 0, 0, 0.25], ["Zr", "18e", 0.4304, 0, 0.25], ["F", "18e", 0.7119, 0, 0.25], ["F", "36f", 0.0513, 0.4753, 0.6236], ["F", "36f", 0.0761, 0.1593, 0.1393]], "relaxed_in": "r²SCAN", "starting_structure": "a calculated one from the Materials Project"}, "values": {"mean_charges_e": {"In": 2.26, "Zr": 2.95, "F": -0.74}, "mean_basin_volumes_Å3": {"In": 11.1, "Zr": 9.2, "F": 13.1}}, "ground_state": {"method": "r²SCAN", "program": "our DFT code", "energy_above_hull_meV_per_atom": 0, "magnetic_order": "none"}, "run_times": {"this_property": ["Our DFT code, r²SCAN single point with Bader charges (38 atoms, 100 k-points): 11 s on 16 vCPUs (AMD EPYC)."]}}